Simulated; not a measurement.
{"formula": "FeSi", "space_group": "P2_13", "property": "relaxed structure and ground state", "method": {"name": "vdW-DF2", "program": "VASP 6.6.1", "in_general": "The crystal is relaxed with density functional theory in VASP, a plane-wave PAW code, using vdW-DF2, a nonlocal van der Waals functional, with spin. DFT starts from a learned potential's guess (PET-MAD or PET-OMat) where that lies near the starting structure, and from the starting structure too where the guess goes far. A few collinear magnetic orders are tried wherever a moment survives, and the relaxation keeps the starting symmetry unless such an order lowers it. All this is at 0 K, for perfectly ordered crystals, without zero-point energy, spin–orbit coupling or a Hubbard U. VASP gives the energies, forces and stresses, and our own optimiser moves the atoms and the cell, with the stress corrected for the finite cutoff."}, "values": {"volume_Å3_per_atom": 11.69, "density_g_per_cm3": 5.96, "formation_energy_eV_per_atom": -0.134, "band_gap_eV": 0.19, "least_direct_gap_eV": 0.21, "magnetic_order": "none"}, "structure": {"cell": {"a": 4.538}, "sites": [["Fe", "4a", 0.1171, 0.1171, 0.1171], ["Si", "4a", 0.411, 0.411, 0.411]], "relaxed_in": "vdW-DF2", "starting_structure": "a calculated one from the Materials Project", "before_relaxation": {"space_group": "P2_13", "cell": {"a": 4.402}, "sites": [["Fe", "4a", 0.1131, 0.1131, 0.1131], ["Si", "4a", 0.4087, 0.4087, 0.4087]]}}, "notes_on_the_results": {"notes": ["Relaxed FeSi: space group P2_13, 8 atoms in the primitive cell, 11.69 Å³ per atom, 5.96 g/cm³", "Neighbours: Fe has 7 Si (1 at 2.31, 3 at 2.34 and 3 at 2.58 Å) and 6 Fe at 2.78 Å. Si has 7 Fe (1 at 2.31, 3 at 2.34 and 3 at 2.58 Å). The shortest Si–Si distance is 2.82 Å.", "Formation energy: −0.134 eV per atom, from ferromagnetic bcc Fe (space group Im-3m) and Si (space group Fd-3m).", "Magnetism: no moments. No lower state came from starting with parallel or opposed spins.", "Band gap (vdW-DF2): 0.19 eV, indirect, from a point near k = (0.29, 0, 0.05) to a point near k = (0.36, 0.05, 0.17). At their nearest, the two edges' k-points lie 0.20 Å⁻¹ apart. The least direct gap is 0.21 eV, at a point near k = (0.36, 0.11, 0.02). Here k is in the reciprocal axes of the conventional cell."]}, "run_times": {"this_calculation": ["VASP, vdW-DF2 single point, 11 runs (8 atoms): from 21 s (5×5×5 k-mesh, light settings) to 3.3 min (54 k-points, spin-polarised, light settings) on 16 vCPUs, summing to 12 min.", "VASP, vdW-DF2 single point, 9 runs (16 atoms, spin-polarised, light settings): from 86 s (64 k-points) to 5.3 min (128 k-points) on 32 vCPUs (AMD EPYC), summing to 26 min.", "The learned potential PET-OMat, finite-difference Hessian to precondition DFT's relaxation, 6 runs (8 atoms): 12 to 14 s each on 4 vCPUs (AMD EPYC), summing to 78 s.", "VASP, vdW-DF2 relaxation, 6 runs (8 atoms): from 1.8 min (5×5×5 k-mesh, 4 steps) to 9.0 min (5×5×5 k-mesh, spin-polarised, 9 steps) on 16 vCPUs, summing to 34 min.", "VASP, vdW-DF2 single point with band energies (8 atoms, 250 k-points, bands at 162 k-points): 76 s on 16 vCPUs (AMD EPYC).", "Together these used 27 vCPU-hours."]}}